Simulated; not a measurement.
{"material": "amorphous Sn₀.₈Hf₀.₂O₁.₂₂N₀.₅₂ on GaN", "family": "amorphous insulators on GaN and silicon carbide", "design": {"channel": "GaN", "host": "Sn", "guest": "Hf", "share": 0.2, "nitrogen": 0.3}, "what": "one periodic stack of amorphous Sn₀.₈Hf₀.₂O₁.₂₂N₀.₅₂ and GaN(0001), with two interfaces", "formula": "Ga120Hf9Sn36H18N146O60", "method": "Quenched from the melt with the learned potential PET-MAD, and partly relaxed in r²SCAN with the channel's inner planes held. The barriers use this stack's line-up, HSE06 edges for the channel, and dielectric-dependent PBE0 edges for the vibrating glass. The channel is two mirrored halves, whose backs are capped with hydrogen and face each other across a gap.", "check_against_measurements": {"summary": "Barriers for holes were compared with 18 photoemission values from three groups, mostly of simple oxides on GaN. A change of insulator within one group's values was 0.63 eV off, against 1.03 eV for predicting no change, but among the metal oxides alone it was hardly better than predicting no change. Barriers for electrons failed the same check (1.6 eV off, no better than no change), and oxynitrides, the interface's own dipole and the other properties are unchecked.", "properties": {"barrier for holes": {"bar": "missed, with an error in a change of 0.63 eV, where 0.5 was allowed and predicting no change gives 1.03", "least_change_taken_as_resolved": "0.65 eV"}}, "failed": {"barrier for electrons": "an error in a change of 1.63 eV, against a bar of 0.50 and 1.60 for predicting no change"}}, "caveats": ["By our own rule, a cell is partly crystallised if its cations' strongest Bragg peak is over half a perfect crystal's. Glassy ones have 0.15 to 0.4 of it, and some lie between.", "The hybrid's gaps of these glasses can miss those of real films by about 2 eV either way. Silica's is 9.9 eV against a measured 8.9 (Afanas'ev and Stesmans, 2000), and MgO's barriers on GaN are 2.3 eV for holes and 0.1 for electrons, against a measured 1.2 and 2.8 (Supardan and colleagues, 2019)."], "caution": "Some of these results are doubtful; see the notes after them.", "quench_ps": 14.1, "partly_crystallised": false, "strongest_bragg_peak_of_the_cations": 0.442, "barriers_ev": {"electrons": -0.27, "holes": -0.442}, "r2scan_gap_at_one_k_point_ev": 0.157, "largest_force_left_ev_angstrom": 0.083, "structure_from_learned_potential": {"lattice_angstrom": [[9.567, 5.524, 0.0], [-9.567, 5.524, 0.0], [0.0, 0.0, 47.575]], "sites_fractional": [["Ga", 0.0035, 0.5041, 0.5886], ["Ga", 0.1714, 0.8383, 0.5902], ["Ga", 0.0039, 0.0032, 0.5892], ["Ga", 0.169, 0.3344, 0.5876], ["Ga", 0.3394, 0.6739, 0.5878], ["Ga", 0.3378, 0.1701, 0.5892], ["Ga", 0.5096, 0.5068, 0.5897], ["Ga", 0.6693, 0.8361, 0.5916], ["Ga", 0.5031, 0.0033, 0.5887], ["Ga", 0.6733, 0.3405, 0.5892], ["Ga", 0.8364, 0.6721, 0.5921], ["Ga", 0.8387, 0.1721, 0.5886], ["N", 0.1702, 0.6717, 0.5765], ["N", 0.3365, 0.0027, 0.5759], ["N", 0.1696, 0.1672, 0.5757], ["N", 0.3389, 0.5041, 0.5762], ["N", 0.5074, 0.8395, 0.5758], ["N", 0.5046, 0.3374, 0.5761], ["N", 0.6735, 0.674, 0.5765], ["N", 0.8359, 0.0022, 0.577], ["N", 0.6705, 0.1713, 0.5768], ["N", 0.8383, 0.5079, 0.5764], ["N", 0.0032, 0.8359, 0.5772], ["N", 0.0034, 0.3381, 0.5752], ["Ga", 0.167, 0.6676, 0.5351], ["Ga", 0.3334, 0.0001, 0.535], ["Ga", 0.1669, 0.1662, 0.5347], ["Ga", 0.3346, 0.5005, 0.5351], ["Ga", 0.5018, 0.8343, 0.5349], ["Ga", 0.5005, 0.334, 0.5351], ["Ga", 0.668, 0.6679, 0.5356], ["Ga", 0.8332, 0.9995, 0.5354], ["Ga", 0.6671, 0.1674, 0.5352], ["Ga", 0.8338, 0.5016, 0.5353], ["Ga", 0.9999, 0.833, 0.5357], ["Ga", 0.0003, 0.334, 0.5345], ["N", 0.0, 0.5, 0.5217], ["N", 0.1667, 0.8333, 0.5217], ["N", 0.0, 0.0, 0.5217], ["N", 0.1667, 0.3333, 0.5217], ["N", 0.3333, 0.6667, 0.5217], ["N", 0.3333, 0.1667, 0.5217], ["N", 0.5, 0.5, 0.5217], ["N", 0.6667, 0.8333, 0.5217], ["N", 0.5, 0.0, 0.5217], ["N", 0.6667, 0.3333, 0.5217], ["N", 0.8333, 0.6667, 0.5217], ["N", 0.8333, 0.1667, 0.5217], ["Ga", 0.0, 0.5, 0.4806], ["Ga", 0.1667, 0.8333, 0.4806], ["Ga", 0.0, 0.0, 0.4806], ["Ga", 0.1667, 0.3333, 0.4806], ["Ga", 0.3333, 0.6667, 0.4806], ["Ga", 0.3333, 0.1667, 0.4806], ["Ga", 0.5, 0.5, 0.4806], ["Ga", 0.6667, 0.8333, 0.4806], ["Ga", 0.5, 0.0, 0.4806], ["Ga", 0.6667, 0.3333, 0.4806], ["Ga", 0.8333, 0.6667, 0.4806], ["Ga", 0.8333, 0.1667, 0.4806], ["N", 0.1667, 0.6667, 0.4671], ["N", 0.3333, 1.0, 0.4671], ["N", 0.1667, 0.1667, 0.4671], ["N", 0.3333, 0.5, 0.4671], ["N", 0.5, 0.8333, 0.4671], ["N", 0.5, 0.3333, 0.4671], ["N", 0.6667, 0.6667, 0.4671], ["N", 0.8333, 1.0, 0.4671], ["N", 0.6667, 0.1667, 0.4671], ["N", 0.8333, 0.5, 0.4671], ["N", 0.0, 0.8333, 0.4671], ["N", 1.0, 0.3333, 0.4671], ["Ga", 0.1667, 0.6667, 0.426], ["Ga", 0.3333, 1.0, 0.426], ["Ga", 0.1667, 0.1667, 0.426], ["Ga", 0.3333, 0.5, 0.426], ["Ga", 0.5, 0.8333, 0.426], ["Ga", 0.5, 0.3333, 0.426], ["Ga", 0.6667, 0.6667, 0.426], ["Ga", 0.8333, 1.0, 0.426], ["Ga", 0.6667, 0.1667, 0.426], ["Ga", 0.8333, 0.5, 0.426], ["Ga", 0.0, 0.8333, 0.426], ["Ga", 1.0, 0.3333, 0.426], ["N", 0.0, 0.5, 0.4125], ["N", 0.1667, 0.8333, 0.4125], ["N", 0.0, 0.0, 0.4125], ["N", 0.1667, 0.3333, 0.4125], ["N", 0.3333, 0.6667, 0.4125], ["N", 0.3333, 0.1667, 0.4125], ["N", 0.5, 0.5, 0.4125], ["N", 0.6667, 0.8333, 0.4125], ["N", 0.5, 0.0, 0.4125], ["N", 0.6667, 0.3333, 0.4125], ["N", 0.8333, 0.6667, 0.4125], ["N", 0.8333, 0.1667, 0.4125], ["Ga", 0.0, 0.5, 0.3714], ["Ga", 0.1667, 0.8333, 0.3714], ["Ga", 0.0, 0.0, 0.3714], ["Ga", 0.1667, 0.3333, 0.3714], ["Ga", 0.3333, 0.6667, 0.3714], ["Ga", 0.3333, 0.1667, 0.3714], ["Ga", 0.5, 0.5, 0.3714], ["Ga", 0.6667, 0.8333, 0.3714], ["Ga", 0.5, 0.0, 0.3714], ["Ga", 0.6667, 0.3333, 0.3714], ["Ga", 0.8333, 0.6667, 0.3714], ["Ga", 0.8333, 0.1667, 0.3714], ["N", 0.1667, 0.6667, 0.3579], ["N", 0.3333, 1.0, 0.3579], ["N", 0.1667, 0.1667, 0.3579], ["N", 0.3333, 0.5, 0.3579], ["N", 0.5, 0.8333, 0.3579], ["N", 0.5, 0.3333, 0.3579], ["N", 0.6667, 0.6667, 0.3579], ["N", 0.8333, 1.0, 0.3579], ["N", 0.6667, 0.1667, 0.3579], ["N", 0.8333, 0.5, 0.3579], ["N", 0.0, 0.8333, 0.3579], ["N", 1.0, 0.3333, 0.3579], ["H", 0.3333, 1.0, 0.3365], ["H", 0.1667, 0.1667, 0.3365], ["H", 0.3333, 0.5, 0.3365], ["H", 0.5, 0.8333, 0.3365], ["H", 0.6667, 0.6667, 0.3365], ["H", 0.6667, 0.1667, 0.3365], ["H", 0.8333, 0.5, 0.3365], ["H", 0.0, 0.8333, 0.3365], ["H", 1.0, 0.3333, 0.3365], ["Ga", 0.9984, 0.4963, 0.0004], ["Ga", 0.1649, 0.8318, 0.0018], ["Ga", 0.9997, 0.9979, 0.9996], ["Ga", 0.1678, 0.331, 0.0018], ["Ga", 0.3308, 0.6605, 0.9992], ["Ga", 0.3345, 0.1641, 0.0007], ["Ga", 0.5043, 0.499, 0.9999], ["Ga", 0.6655, 0.8292, 0.9992], ["Ga", 0.4978, 0.9961, 0.0003], ["Ga", 0.6664, 0.3313, 0.0001], ["Ga", 0.8332, 0.66, 0.9995], ["Ga", 0.8276, 0.1576, 0.0026], ["N", 0.1662, 0.6637, 0.0134], ["N", 0.3336, 0.9975, 0.0138], ["N", 0.1676, 0.1638, 0.0132], ["N", 0.3346, 0.4982, 0.0136], ["N", 0.4971, 0.8293, 0.0127], ["N", 0.5007, 0.3301, 0.0137], ["N", 0.6684, 0.6651, 0.0138], ["N", 0.8319, 0.9947, 0.0142], ["N", 0.6622, 0.1629, 0.0135], ["N", 0.8318, 0.494, 0.014], ["N", 0.9987, 0.8308, 0.0138], ["N", 0.9977, 0.3278, 0.0136], ["Ga", 0.167, 0.6662, 0.0545], ["Ga", 0.3337, 0.9998, 0.0549], ["Ga", 0.1665, 0.1658, 0.0546], ["Ga", 0.3343, 0.5004, 0.0546], ["Ga", 0.5, 0.8326, 0.0542], ["Ga", 0.5004, 0.3334, 0.0546], ["Ga", 0.6672, 0.6667, 0.0543], ["Ga", 0.8331, 0.9985, 0.0548], ["Ga", 0.6657, 0.1666, 0.0548], ["Ga", 0.8331, 0.4997, 0.0547], ["Ga", 0.9992, 0.8328, 0.0545], ["Ga", 0.9999, 0.3331, 0.0548], ["N", 0.0, 0.5, 0.068], ["N", 0.1667, 0.8333, 0.068], ["N", 0.0, 0.0, 0.068], ["N", 0.1667, 0.3333, 0.068], ["N", 0.3333, 0.6667, 0.068], ["N", 0.3333, 0.1667, 0.068], ["N", 0.5, 0.5, 0.068], ["N", 0.6667, 0.8333, 0.068], ["N", 0.5, 0.0, 0.068], ["N", 0.6667, 0.3333, 0.068], ["N", 0.8333, 0.6667, 0.068], ["N", 0.8333, 0.1667, 0.068], ["Ga", 0.0, 0.5, 0.1092], ["Ga", 0.1667, 0.8333, 0.1092], ["Ga", 0.0, 0.0, 0.1092], ["Ga", 0.1667, 0.3333, 0.1092], ["Ga", 0.3333, 0.6667, 0.1092], ["Ga", 0.3333, 0.1667, 0.1092], ["Ga", 0.5, 0.5, 0.1092], ["Ga", 0.6667, 0.8333, 0.1092], ["Ga", 0.5, 0.0, 0.1092], ["Ga", 0.6667, 0.3333, 0.1092], ["Ga", 0.8333, 0.6667, 0.1092], ["Ga", 0.8333, 0.1667, 0.1092], ["N", 0.1667, 0.6667, 0.1226], ["N", 0.3333, 1.0, 0.1226], ["N", 0.1667, 0.1667, 0.1226], ["N", 0.3333, 0.5, 0.1226], ["N", 0.5, 0.8333, 0.1226], ["N", 0.5, 0.3333, 0.1226], ["N", 0.6667, 0.6667, 0.1226], ["N", 0.8333, 1.0, 0.1226], ["N", 0.6667, 0.1667, 0.1226], ["N", 0.8333, 0.5, 0.1226], ["N", 0.0, 0.8333, 0.1226], ["N", 1.0, 0.3333, 0.1226], ["Ga", 0.1667, 0.6667, 0.1638], ["Ga", 0.3333, 1.0, 0.1638], ["Ga", 0.1667, 0.1667, 0.1638], ["Ga", 0.3333, 0.5, 0.1638], ["Ga", 0.5, 0.8333, 0.1638], ["Ga", 0.5, 0.3333, 0.1638], ["Ga", 0.6667, 0.6667, 0.1638], ["Ga", 0.8333, 1.0, 0.1638], ["Ga", 0.6667, 0.1667, 0.1638], ["Ga", 0.8333, 0.5, 0.1638], ["Ga", 0.0, 0.8333, 0.1638], ["Ga", 1.0, 0.3333, 0.1638], ["N", 0.0, 0.5, 0.1772], ["N", 0.1667, 0.8333, 0.1772], ["N", 0.0, 0.0, 0.1772], ["N", 0.1667, 0.3333, 0.1772], ["N", 0.3333, 0.6667, 0.1772], ["N", 0.3333, 0.1667, 0.1772], ["N", 0.5, 0.5, 0.1772], ["N", 0.6667, 0.8333, 0.1772], ["N", 0.5, 0.0, 0.1772], ["N", 0.6667, 0.3333, 0.1772], ["N", 0.8333, 0.6667, 0.1772], ["N", 0.8333, 0.1667, 0.1772], ["Ga", 0.0, 0.5, 0.2184], ["Ga", 0.1667, 0.8333, 0.2184], ["Ga", 0.0, 0.0, 0.2184], ["Ga", 0.1667, 0.3333, 0.2184], ["Ga", 0.3333, 0.6667, 0.2184], ["Ga", 0.3333, 0.1667, 0.2184], ["Ga", 0.5, 0.5, 0.2184], ["Ga", 0.6667, 0.8333, 0.2184], ["Ga", 0.5, 0.0, 0.2184], ["Ga", 0.6667, 0.3333, 0.2184], ["Ga", 0.8333, 0.6667, 0.2184], ["Ga", 0.8333, 0.1667, 0.2184], ["N", 0.1667, 0.6667, 0.2318], ["N", 0.3333, 1.0, 0.2318], ["N", 0.1667, 0.1667, 0.2318], ["N", 0.3333, 0.5, 0.2318], ["N", 0.5, 0.8333, 0.2318], ["N", 0.5, 0.3333, 0.2318], ["N", 0.6667, 0.6667, 0.2318], ["N", 0.8333, 1.0, 0.2318], ["N", 0.6667, 0.1667, 0.2318], ["N", 0.8333, 0.5, 0.2318], ["N", 0.0, 0.8333, 0.2318], ["N", 1.0, 0.3333, 0.2318], ["H", 0.3333, 1.0, 0.2533], ["H", 0.1667, 0.1667, 0.2533], ["H", 0.3333, 0.5, 0.2533], ["H", 0.5, 0.8333, 0.2533], ["H", 0.6667, 0.6667, 0.2533], ["H", 0.6667, 0.1667, 0.2533], ["H", 0.8333, 0.5, 0.2533], ["H", 0.0, 0.8333, 0.2533], ["H", 1.0, 0.3333, 0.2533], ["O", 0.1921, 0.5016, 0.6716], ["O", 0.1, 0.0916, 0.8615], ["O", 0.6058, 0.979, 0.9072], ["Sn", 0.0967, 0.3619, 0.8153], ["O", 0.3927, 0.5439, 0.7504], ["Sn", 0.1684, 0.1689, 0.8994], ["N", 0.8499, 0.0273, 0.8135], ["O", 0.4685, 0.4619, 0.8061], ["Sn", 0.5105, 0.3381, 0.65], ["O", 0.5484, 0.514, 0.8588], ["Sn", 0.8503, 0.5099, 0.6532], ["O", 0.8178, 0.7812, 0.9055], ["N", 0.0152, 0.0174, 0.7353], ["O", 0.6544, 0.3846, 0.8247], ["O", 0.8318, 0.6809, 0.8022], ["O", 0.8016, 0.0817, 0.8642], ["O", 0.374, 0.8799, 0.679], ["Sn", 0.3425, 0.486, 0.9401], ["N", 0.5401, 0.0847, 0.7289], ["Sn", 0.0138, 0.8327, 0.655], ["Sn", 0.0482, 0.6876, 0.7221], ["Sn", 0.5006, 0.2122, 0.7578], ["Sn", 0.1693, 0.0109, 0.7591], ["Sn", 0.8454, 0.8566, 0.7901], ["O", 0.353, 0.0705, 0.7878], ["O", 0.0149, 0.6261, 0.9111], ["N", 0.4029, 0.7815, 0.8432], ["O", 0.0729, 0.3734, 0.8561], ["Hf", 0.3166, 0.5624, 0.7083], ["Sn", 0.9822, 0.3072, 0.9445], ["O", 0.0047, 0.0054, 0.6302], ["Sn", 0.6711, 0.05, 0.7594], ["O", 0.6686, 0.4832, 0.6763], ["N", 0.6717, 0.2264, 0.7782], ["N", 0.499, 0.4847, 0.9608], ["Sn", 0.2028, 0.7367, 0.8605], ["N", 0.836, 0.3138, 0.9169], ["O", 0.161, 0.3347, 0.9618], ["O", 0.4833, 0.7755, 0.7228], ["O", 0.7515, 0.3737, 0.7215], ["O", 0.316, 0.8277, 0.9159], ["Sn", 0.8353, 0.0188, 0.6517], ["O", 0.4866, 0.988, 0.628], ["N", 0.9972, 0.4919, 0.9603], ["O", 0.4977, 0.1688, 0.9147], ["N", 0.8378, 0.6786, 0.633], ["O", 0.5006, 0.9956, 0.9588], ["Sn", 0.1798, 0.1788, 0.6531], ["Sn", 0.6347, 0.6456, 0.8915], ["O", 0.6045, 0.7314, 0.8023], ["O", 0.3122, 0.2197, 0.7525], ["N", 0.6715, 0.8413, 0.633], ["O", 0.3894, 0.2024, 0.8542], ["O", 0.6837, 0.363, 0.6282], ["Sn", 0.3755, 0.8785, 0.7248], ["O", 0.1086, 0.3171, 0.7701], ["O", 0.3521, 0.1544, 0.9616], ["O", 0.9935, 0.4929, 0.628], ["Sn", 0.036, 0.2082, 0.7329], ["O", 0.285, 0.5311, 0.8096], ["O", 0.2174, 0.6595, 0.7191], ["Sn", 0.3475, 0.013, 0.6531], ["Hf", 0.2156, 0.0904, 0.8317], ["N", 0.4642, 0.8863, 0.7732], ["Hf", 0.6692, 0.6738, 0.6599], ["N", 0.3418, 0.1708, 0.6293], ["N", 0.5236, 0.519, 0.6301], ["O", 0.6635, 0.3258, 0.959], ["O", 0.8112, 0.1552, 0.9632], ["Sn", 0.5165, 0.737, 0.764], ["O", 0.8682, 0.7105, 0.7364], ["N", 0.7289, 0.8793, 0.7559], ["O", 0.0587, 0.9638, 0.7954], ["Sn", 0.0168, 0.3491, 0.6516], ["Sn", 0.7002, 0.5222, 0.7205], ["Hf", 0.5759, 0.3412, 0.8651], ["Sn", 0.3151, 0.3779, 0.7768], ["O", 0.0231, 0.223, 0.9095], ["N", 0.345, 0.3441, 0.9111], ["O", 0.174, 0.0094, 0.6738], ["O", 0.2069, 0.2519, 0.812], ["O", 0.6232, 0.7721, 0.8613], ["N", 0.5687, 0.0721, 0.8356], ["Sn", 0.7344, 0.2503, 0.8211], ["Sn", 0.6605, 0.155, 0.9347], ["O", 0.657, 0.6656, 0.7053], ["N", 0.325, 0.6522, 0.9576], ["N", 0.8446, 0.1971, 0.7337], ["N", 0.9695, 0.6685, 0.6825], ["N", 0.1992, 0.8811, 0.735], ["Sn", 0.6588, 0.5092, 0.7947], ["Sn", 0.4061, 0.9331, 0.8117], ["O", 0.8543, 0.3423, 0.6732], ["O", 0.3574, 0.6835, 0.6267], ["O", 0.8518, 0.8703, 0.6767], ["O", 0.6567, 0.4646, 0.9054], ["Hf", 0.8312, 0.8549, 0.7206], ["N", 0.8416, 0.6521, 0.9601], ["Sn", 0.6888, 0.1942, 0.6967], ["O", 0.9941, 0.9963, 0.961], ["Hf", 0.4688, 0.6251, 0.8325], ["O", 0.6811, 0.0177, 0.6774], ["N", 0.6642, 0.8317, 0.9593], ["O", 0.3493, 0.3488, 0.672], ["Hf", 0.8414, 0.5127, 0.932], ["O", 0.4697, 0.6603, 0.6736], ["O", 0.2351, 0.9082, 0.834], ["Sn", 0.8368, 0.8229, 0.9462], ["Sn", 0.4914, 0.3277, 0.9379], ["O", 0.756, 0.3166, 0.8638], ["O", 0.1865, 0.8409, 0.9625], ["O", 0.1743, 0.0019, 0.9106], ["Sn", 0.597, 0.9434, 0.8637], ["O", 0.983, 0.5635, 0.7549], ["N", 0.789, 0.0765, 0.8035], ["O", 0.1766, 0.8554, 0.6298], ["O", 0.8604, 0.1804, 0.6276], ["Hf", 0.9029, 0.266, 0.8789], ["Sn", 0.8717, 0.3654, 0.76], ["Sn", 0.1586, 0.6713, 0.9409], ["O", 0.4781, 0.6541, 0.9114], ["N", 0.5833, 0.4318, 0.7561], ["Hf", 0.5083, 0.8205, 0.9362], ["O", 0.1951, 0.3649, 0.7167], ["Sn", 0.3146, 0.9958, 0.9345], ["Sn", 0.5029, 0.8462, 0.6531], ["N", 0.9268, 0.3702, 0.803], ["Sn", 0.3395, 0.5061, 0.6444], ["O", 0.0054, 0.174, 0.674], ["O", 0.5193, 0.1851, 0.6739], ["N", 0.168, 0.3322, 0.6275]]}, "structure_after_r2scan": {"lattice_angstrom": [[9.567, 5.524, 0.0], [-9.567, 5.524, 0.0], [0.0, 0.0, 47.575]], "sites_fractional": [["Ga", 0.0024, 0.5039, 0.5884], ["Ga", 0.1706, 0.8384, 0.5902], ["Ga", 0.003, 0.0032, 0.5893], ["Ga", 0.168, 0.3344, 0.5877], ["Ga", 0.3386, 0.6739, 0.5878], ["Ga", 0.3369, 0.1696, 0.5892], ["Ga", 0.5086, 0.5066, 0.5898], ["Ga", 0.6681, 0.8358, 0.5916], ["Ga", 0.5019, 0.0027, 0.5887], ["Ga", 0.6724, 0.3402, 0.5891], ["Ga", 0.8354, 0.6721, 0.592], ["Ga", 0.8379, 0.1717, 0.5885], ["N", 0.1695, 0.6717, 0.5764], ["N", 0.3358, 0.0026, 0.5758], ["N", 0.1689, 0.1674, 0.5756], ["N", 0.338, 0.504, 0.576], ["N", 0.5065, 0.8393, 0.5756], ["N", 0.5038, 0.3372, 0.576], ["N", 0.6724, 0.6737, 0.5764], ["N", 0.8353, 0.002, 0.5768], ["N", 0.6696, 0.1709, 0.5767], ["N", 0.8374, 0.5076, 0.5761], ["N", 0.0027, 0.8363, 0.577], ["N", 0.0026, 0.3379, 0.5751], ["Ga", 0.1669, 0.6676, 0.5352], ["Ga", 0.3333, 0.0001, 0.535], ["Ga", 0.1668, 0.1662, 0.5348], ["Ga", 0.3345, 0.5005, 0.5351], ["Ga", 0.5018, 0.8344, 0.535], ["Ga", 0.5004, 0.334, 0.5352], ["Ga", 0.6679, 0.668, 0.5356], ["Ga", 0.8331, 0.9994, 0.5355], ["Ga", 0.6669, 0.1673, 0.5353], ["Ga", 0.8337, 0.5017, 0.5353], ["Ga", 0.9998, 0.833, 0.5357], ["Ga", 0.0003, 0.334, 0.5345], ["N", 0.0, 0.5, 0.5217], ["N", 0.1667, 0.8333, 0.5217], ["N", 0.0, 0.0, 0.5217], ["N", 0.1667, 0.3333, 0.5217], ["N", 0.3333, 0.6667, 0.5217], ["N", 0.3333, 0.1667, 0.5217], ["N", 0.5, 0.5, 0.5217], ["N", 0.6667, 0.8333, 0.5217], ["N", 0.5, 0.0, 0.5217], ["N", 0.6667, 0.3333, 0.5217], ["N", 0.8333, 0.6667, 0.5217], ["N", 0.8333, 0.1667, 0.5217], ["Ga", 0.0, 0.5, 0.4806], ["Ga", 0.1667, 0.8333, 0.4806], ["Ga", 0.0, 0.0, 0.4806], ["Ga", 0.1667, 0.3333, 0.4806], ["Ga", 0.3333, 0.6667, 0.4806], ["Ga", 0.3333, 0.1667, 0.4806], ["Ga", 0.5, 0.5, 0.4806], ["Ga", 0.6667, 0.8333, 0.4806], ["Ga", 0.5, 0.0, 0.4806], ["Ga", 0.6667, 0.3333, 0.4806], ["Ga", 0.8333, 0.6667, 0.4806], ["Ga", 0.8333, 0.1667, 0.4806], ["N", 0.1667, 0.6667, 0.4671], ["N", 0.3333, 1.0, 0.4671], ["N", 0.1667, 0.1667, 0.4671], ["N", 0.3333, 0.5, 0.4671], ["N", 0.5, 0.8333, 0.4671], ["N", 0.5, 0.3333, 0.4671], ["N", 0.6667, 0.6667, 0.4671], ["N", 0.8333, 1.0, 0.4671], ["N", 0.6667, 0.1667, 0.4671], ["N", 0.8333, 0.5, 0.4671], ["N", 0.0, 0.8333, 0.4671], ["N", 1.0, 0.3333, 0.4671], ["Ga", 0.1667, 0.6667, 0.426], ["Ga", 0.3333, 1.0, 0.426], ["Ga", 0.1667, 0.1667, 0.426], ["Ga", 0.3333, 0.5, 0.426], ["Ga", 0.5, 0.8333, 0.426], ["Ga", 0.5, 0.3333, 0.426], ["Ga", 0.6667, 0.6667, 0.426], ["Ga", 0.8333, 1.0, 0.426], ["Ga", 0.6667, 0.1667, 0.426], ["Ga", 0.8333, 0.5, 0.426], ["Ga", 0.0, 0.8333, 0.426], ["Ga", 1.0, 0.3333, 0.426], ["N", 0.0, 0.5, 0.4125], ["N", 0.1667, 0.8333, 0.4125], ["N", 0.0, 0.0, 0.4125], ["N", 0.1667, 0.3333, 0.4125], ["N", 0.3333, 0.6667, 0.4125], ["N", 0.3333, 0.1667, 0.4125], ["N", 0.5, 0.5, 0.4125], ["N", 0.6667, 0.8333, 0.4125], ["N", 0.5, 0.0, 0.4125], ["N", 0.6667, 0.3333, 0.4125], ["N", 0.8333, 0.6667, 0.4125], ["N", 0.8333, 0.1667, 0.4125], ["Ga", 0.0, 0.5, 0.3714], ["Ga", 0.1667, 0.8333, 0.3714], ["Ga", 0.0, 0.0, 0.3714], ["Ga", 0.1667, 0.3333, 0.3714], ["Ga", 0.3333, 0.6667, 0.3714], ["Ga", 0.3333, 0.1667, 0.3714], ["Ga", 0.5, 0.5, 0.3714], ["Ga", 0.6667, 0.8333, 0.3714], ["Ga", 0.5, 0.0, 0.3714], ["Ga", 0.6667, 0.3333, 0.3714], ["Ga", 0.8333, 0.6667, 0.3714], ["Ga", 0.8333, 0.1667, 0.3714], ["N", 0.1667, 0.6667, 0.3579], ["N", 0.3333, 1.0, 0.3579], ["N", 0.1667, 0.1667, 0.3579], ["N", 0.3333, 0.5, 0.3579], ["N", 0.5, 0.8333, 0.3579], ["N", 0.5, 0.3333, 0.3579], ["N", 0.6667, 0.6667, 0.3579], ["N", 0.8333, 1.0, 0.3579], ["N", 0.6667, 0.1667, 0.3579], ["N", 0.8333, 0.5, 0.3579], ["N", 0.0, 0.8333, 0.3579], ["N", 1.0, 0.3333, 0.3579], ["H", 0.3333, 1.0, 0.3365], ["H", 0.1667, 0.1667, 0.3365], ["H", 0.3333, 0.5, 0.3365], ["H", 0.5, 0.8333, 0.3365], ["H", 0.6667, 0.6667, 0.3365], ["H", 0.6667, 0.1667, 0.3365], ["H", 0.8333, 0.5, 0.3365], ["H", 0.0, 0.8333, 0.3365], ["H", 1.0, 0.3333, 0.3365], ["Ga", 0.9955, 0.4956, 0.0002], ["Ga", 0.1625, 0.8316, 0.0019], ["Ga", 0.9967, 0.9969, 0.9995], ["Ga", 0.1645, 0.3301, 0.0016], ["Ga", 0.3276, 0.6599, 0.9992], ["Ga", 0.332, 0.1637, 0.0008], ["Ga", 0.5004, 0.4978, 0.9996], ["Ga", 0.6625, 0.8291, 0.999], ["Ga", 0.4957, 0.9959, 0.0003], ["Ga", 0.6637, 0.3307, 0.9998], ["Ga", 0.8303, 0.6593, 0.9993], ["Ga", 0.8255, 0.1576, 0.0023], ["N", 0.1635, 0.6633, 0.0135], ["N", 0.3316, 0.9972, 0.0139], ["N", 0.1649, 0.163, 0.0132], ["N", 0.3315, 0.4975, 0.0137], ["N", 0.4946, 0.829, 0.0128], ["N", 0.4987, 0.3298, 0.0137], ["N", 0.6654, 0.6644, 0.0136], ["N", 0.8295, 0.9946, 0.0142], ["N", 0.6603, 0.1629, 0.0135], ["N", 0.8292, 0.4936, 0.0139], ["N", 0.9961, 0.8301, 0.0138], ["N", 0.9953, 0.3276, 0.0138], ["Ga", 0.1667, 0.6661, 0.0545], ["Ga", 0.3335, 0.9998, 0.0548], ["Ga", 0.1661, 0.1657, 0.0545], ["Ga", 0.3339, 0.5003, 0.0545], ["Ga", 0.4996, 0.8325, 0.0541], ["Ga", 0.5003, 0.3335, 0.0545], ["Ga", 0.6668, 0.6667, 0.0541], ["Ga", 0.8328, 0.9985, 0.0547], ["Ga", 0.6655, 0.1666, 0.0547], ["Ga", 0.8327, 0.4996, 0.0546], ["Ga", 0.9988, 0.8328, 0.0545], ["Ga", 0.9995, 0.333, 0.0548], ["N", 0.0, 0.5, 0.068], ["N", 0.1667, 0.8333, 0.068], ["N", 0.0, 0.0, 0.068], ["N", 0.1667, 0.3333, 0.068], ["N", 0.3333, 0.6667, 0.068], ["N", 0.3333, 0.1667, 0.068], ["N", 0.5, 0.5, 0.068], ["N", 0.6667, 0.8333, 0.068], ["N", 0.5, 0.0, 0.068], ["N", 0.6667, 0.3333, 0.068], ["N", 0.8333, 0.6667, 0.068], ["N", 0.8333, 0.1667, 0.068], ["Ga", 0.0, 0.5, 0.1092], ["Ga", 0.1667, 0.8333, 0.1092], ["Ga", 0.0, 0.0, 0.1092], ["Ga", 0.1667, 0.3333, 0.1092], ["Ga", 0.3333, 0.6667, 0.1092], ["Ga", 0.3333, 0.1667, 0.1092], ["Ga", 0.5, 0.5, 0.1092], ["Ga", 0.6667, 0.8333, 0.1092], ["Ga", 0.5, 0.0, 0.1092], ["Ga", 0.6667, 0.3333, 0.1092], ["Ga", 0.8333, 0.6667, 0.1092], ["Ga", 0.8333, 0.1667, 0.1092], ["N", 0.1667, 0.6667, 0.1226], ["N", 0.3333, 1.0, 0.1226], ["N", 0.1667, 0.1667, 0.1226], ["N", 0.3333, 0.5, 0.1226], ["N", 0.5, 0.8333, 0.1226], ["N", 0.5, 0.3333, 0.1226], ["N", 0.6667, 0.6667, 0.1226], ["N", 0.8333, 1.0, 0.1226], ["N", 0.6667, 0.1667, 0.1226], ["N", 0.8333, 0.5, 0.1226], ["N", 0.0, 0.8333, 0.1226], ["N", 1.0, 0.3333, 0.1226], ["Ga", 0.1667, 0.6667, 0.1638], ["Ga", 0.3333, 1.0, 0.1638], ["Ga", 0.1667, 0.1667, 0.1638], ["Ga", 0.3333, 0.5, 0.1638], ["Ga", 0.5, 0.8333, 0.1638], ["Ga", 0.5, 0.3333, 0.1638], ["Ga", 0.6667, 0.6667, 0.1638], ["Ga", 0.8333, 1.0, 0.1638], ["Ga", 0.6667, 0.1667, 0.1638], ["Ga", 0.8333, 0.5, 0.1638], ["Ga", 0.0, 0.8333, 0.1638], ["Ga", 1.0, 0.3333, 0.1638], ["N", 0.0, 0.5, 0.1772], ["N", 0.1667, 0.8333, 0.1772], ["N", 0.0, 0.0, 0.1772], ["N", 0.1667, 0.3333, 0.1772], ["N", 0.3333, 0.6667, 0.1772], ["N", 0.3333, 0.1667, 0.1772], ["N", 0.5, 0.5, 0.1772], ["N", 0.6667, 0.8333, 0.1772], ["N", 0.5, 0.0, 0.1772], ["N", 0.6667, 0.3333, 0.1772], ["N", 0.8333, 0.6667, 0.1772], ["N", 0.8333, 0.1667, 0.1772], ["Ga", 0.0, 0.5, 0.2184], ["Ga", 0.1667, 0.8333, 0.2184], ["Ga", 0.0, 0.0, 0.2184], ["Ga", 0.1667, 0.3333, 0.2184], ["Ga", 0.3333, 0.6667, 0.2184], ["Ga", 0.3333, 0.1667, 0.2184], ["Ga", 0.5, 0.5, 0.2184], ["Ga", 0.6667, 0.8333, 0.2184], ["Ga", 0.5, 0.0, 0.2184], ["Ga", 0.6667, 0.3333, 0.2184], ["Ga", 0.8333, 0.6667, 0.2184], ["Ga", 0.8333, 0.1667, 0.2184], ["N", 0.1667, 0.6667, 0.2318], ["N", 0.3333, 1.0, 0.2318], ["N", 0.1667, 0.1667, 0.2318], ["N", 0.3333, 0.5, 0.2318], ["N", 0.5, 0.8333, 0.2318], ["N", 0.5, 0.3333, 0.2318], ["N", 0.6667, 0.6667, 0.2318], ["N", 0.8333, 1.0, 0.2318], ["N", 0.6667, 0.1667, 0.2318], ["N", 0.8333, 0.5, 0.2318], ["N", 0.0, 0.8333, 0.2318], ["N", 1.0, 0.3333, 0.2318], ["H", 0.3333, 1.0, 0.2533], ["H", 0.1667, 0.1667, 0.2533], ["H", 0.3333, 0.5, 0.2533], ["H", 0.5, 0.8333, 0.2533], ["H", 0.6667, 0.6667, 0.2533], ["H", 0.6667, 0.1667, 0.2533], ["H", 0.8333, 0.5, 0.2533], ["H", 0.0, 0.8333, 0.2533], ["H", 1.0, 0.3333, 0.2533], ["O", 0.1903, 0.5048, 0.6708], ["O", 0.0927, 0.0855, 0.861], ["O", 0.5966, 0.9775, 0.907], ["Sn", 0.0834, 0.3539, 0.8155], ["O", 0.384, 0.5452, 0.7502], ["Sn", 0.1592, 0.1663, 0.8985], ["N", 0.8688, 0.0684, 0.8106], ["O", 0.474, 0.4778, 0.8045], ["Sn", 0.5089, 0.3383, 0.65], ["O", 0.5407, 0.5154, 0.8585], ["Sn", 0.8492, 0.5107, 0.6531], ["O", 0.8118, 0.7808, 0.905], ["N", 0.0123, 0.0206, 0.7348], ["O", 0.6476, 0.3872, 0.8246], ["O", 0.8212, 0.6908, 0.8044], ["O", 0.7915, 0.0787, 0.8638], ["O", 0.3709, 0.8804, 0.6788], ["Sn", 0.333, 0.4834, 0.9395], ["N", 0.5361, 0.0869, 0.7286], ["Sn", 0.0125, 0.8334, 0.6549], ["Sn", 0.0434, 0.6897, 0.7219], ["Sn", 0.4958, 0.2156, 0.757], ["Sn", 0.1664, 0.0146, 0.7589], ["Sn", 0.8434, 0.8729, 0.7929], ["O", 0.3513, 0.0726, 0.7872], ["O", 0.0085, 0.624, 0.9111], ["N", 0.3888, 0.779, 0.8424], ["O", 0.0655, 0.3697, 0.8568], ["Hf", 0.3115, 0.5653, 0.7084], ["Sn", 0.9767, 0.3078, 0.9438], ["O", 0.0037, 0.0065, 0.6298], ["Sn", 0.6665, 0.0508, 0.76], ["O", 0.6671, 0.485, 0.6755], ["N", 0.6687, 0.2342, 0.7775], ["N", 0.4874, 0.4796, 0.9608], ["Sn", 0.1875, 0.732, 0.8578], ["N", 0.8281, 0.3124, 0.917], ["O", 0.1532, 0.3326, 0.9621], ["O", 0.477, 0.7753, 0.7217], ["O", 0.7546, 0.3814, 0.7206], ["O", 0.311, 0.828, 0.9168], ["Sn", 0.8331, 0.0192, 0.6517], ["O", 0.483, 0.9861, 0.6277], ["N", 0.9914, 0.4915, 0.9603], ["O", 0.4891, 0.1641, 0.9155], ["N", 0.8377, 0.6794, 0.6326], ["O", 0.4972, 0.9942, 0.9593], ["Sn", 0.1781, 0.1792, 0.6531], ["Sn", 0.6287, 0.6484, 0.8904], ["O", 0.5894, 0.7503, 0.8033], ["O", 0.3051, 0.2247, 0.7533], ["N", 0.6699, 0.8425, 0.6327], ["O", 0.3848, 0.2021, 0.8537], ["O", 0.6816, 0.3643, 0.6278], ["Sn", 0.3711, 0.8799, 0.7261], ["O", 0.1012, 0.3161, 0.7703], ["O", 0.3474, 0.1528, 0.9619], ["O", 0.9914, 0.4923, 0.6275], ["Sn", 0.0315, 0.2106, 0.733], ["O", 0.2741, 0.5243, 0.8094], ["O", 0.2106, 0.6598, 0.7186], ["Sn", 0.3469, 0.0142, 0.6533], ["Hf", 0.2094, 0.0894, 0.8307], ["N", 0.4503, 0.8826, 0.7713], ["Hf", 0.6687, 0.6757, 0.6602], ["N", 0.3402, 0.1711, 0.6292], ["N", 0.5215, 0.5182, 0.6299], ["O", 0.6582, 0.3252, 0.959], ["O", 0.8079, 0.1556, 0.9632], ["Sn", 0.5134, 0.7388, 0.7633], ["O", 0.865, 0.7099, 0.7353], ["N", 0.7234, 0.8777, 0.7553], ["O", 0.0644, 0.9696, 0.7956], ["Sn", 0.0157, 0.3503, 0.6516], ["Sn", 0.6943, 0.5227, 0.7203], ["Hf", 0.5694, 0.3433, 0.8641], ["Sn", 0.3099, 0.3833, 0.7777], ["O", 0.0124, 0.218, 0.9093], ["N", 0.3359, 0.3403, 0.9109], ["O", 0.1728, 0.0107, 0.6734], ["O", 0.2075, 0.2561, 0.8125], ["O", 0.6111, 0.7729, 0.8615], ["N", 0.561, 0.0701, 0.8341], ["Sn", 0.7291, 0.2527, 0.8202], ["Sn", 0.6541, 0.1526, 0.9346], ["O", 0.6554, 0.6692, 0.7041], ["N", 0.3199, 0.6519, 0.9579], ["N", 0.8403, 0.2005, 0.7334], ["N", 0.9694, 0.6698, 0.6818], ["N", 0.1937, 0.8848, 0.7338], ["Sn", 0.663, 0.5137, 0.7935], ["Sn", 0.3981, 0.9311, 0.8103], ["O", 0.8528, 0.3433, 0.6725], ["O", 0.358, 0.6841, 0.6263], ["O", 0.8517, 0.8722, 0.6764], ["O", 0.6493, 0.4637, 0.9053], ["Hf", 0.8283, 0.8566, 0.7211], ["N", 0.8341, 0.65, 0.9599], ["Sn", 0.6897, 0.1963, 0.6976], ["O", 0.988, 0.9936, 0.9611], ["Hf", 0.4599, 0.626, 0.8317], ["O", 0.6792, 0.0177, 0.6769], ["N", 0.6587, 0.8314, 0.9592], ["O", 0.3471, 0.3483, 0.6719], ["Hf", 0.8331, 0.5113, 0.9312], ["O", 0.4679, 0.6605, 0.6731], ["O", 0.2283, 0.908, 0.8333], ["Sn", 0.8305, 0.8218, 0.9458], ["Sn", 0.4843, 0.3262, 0.9375], ["O", 0.7444, 0.3115, 0.8639], ["O", 0.179, 0.8386, 0.9628], ["O", 0.1631, 0.0001, 0.9117], ["Sn", 0.5857, 0.9439, 0.8626], ["O", 0.9844, 0.5685, 0.7549], ["N", 0.7801, 0.0897, 0.8023], ["O", 0.1757, 0.858, 0.6294], ["O", 0.8607, 0.1805, 0.6272], ["Hf", 0.8922, 0.2628, 0.8783], ["Sn", 0.872, 0.3703, 0.7608], ["Sn", 0.1528, 0.6699, 0.9409], ["O", 0.4736, 0.6528, 0.9116], ["N", 0.577, 0.4341, 0.7553], ["Hf", 0.5022, 0.8189, 0.9358], ["O", 0.1881, 0.3676, 0.7159], ["Sn", 0.3063, 0.9941, 0.9346], ["Sn", 0.5014, 0.8472, 0.6536], ["N", 0.9257, 0.3863, 0.8039], ["Sn", 0.3383, 0.5066, 0.6445], ["O", 0.0042, 0.175, 0.6734], ["O", 0.5176, 0.1858, 0.6735], ["N", 0.1668, 0.3327, 0.6274]]}, "definitions": "The barrier for holes is the channel's valence edge less the insulator's, and that for electrons is the insulator's conduction edge less the channel's. By our own rule, the glass's valence edge passes over one filled level for every 20 anions, which in oxides usually puts it 0.2 to 0.7 eV under the highest, and with nitrogen can put it further. Its conduction edge passes over up to as many empty levels that are spread over fewer than ten atoms.", "notes_on_the_results": {"known_limit": "Against 12 measured cases on GaN and SiC, ten of this method's conduction edges were within about 0.8 eV, as often high as low. MgO's was about 3 eV too low, and that of an oxide of Al and Ti 1.5 eV too high. So a change in the barrier for electrons between insulators was no better than predicting none. "}, "run_times": ["r²SCAN and HSE06 on the channel's crystal (4 atoms): 11 s on 16 vCPUs (Intel Xeon).", "melt, quench and vibrations of the glass with PET-MAD, 6 runs (110 atoms): 2,010 to 2,147 s each on 4 vCPUs (AMD EPYC).", "r²SCAN relaxation of the glass in the DFT code, 6 runs (110 atoms): 217 to 1,774 s each on 16 vCPUs (AMD EPYC, Intel Xeon).", "levels of the glass in the DFT code, once with HSE06 and twice with dielectric-dependent PBE0, 6 runs (110 atoms): 431 to 950 s each on 16 vCPUs (AMD EPYC, Intel Xeon).", "melt and quench of the insulator on the channel with PET-MAD, 10 runs (299 atoms): 1,138 to 5,496 s each on 16 vCPUs (AMD EPYC, Intel Xeon).", "r²SCAN relaxation of the stack in the DFT code, 10 runs (389 atoms): 470 to 986 s each on 16 vCPUs (AMD EPYC, Intel Xeon)."]}